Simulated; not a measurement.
{"formula": "RbBrF6", "space_group": "R-3m", "property": "elastic stiffness", "method": {"name": "r²SCAN, from the stresses under strains of about 1% with the atoms relaxed, at 0 K", "program": "dft", "known_error": "In our tests of r²SCAN on semiconductors and insulators without moments, the bulk modulus was typically 6% from the measured one (167 crystals), and the shear modulus 4%, mostly too high (57)."}, "notes": ["The constants are the independent ones, in Voigt's notation, with x along a and y in the plane of a and b.", "The first three moduli are a polycrystal's, as Hill's means of Reuss's and Voigt's bounds, and they give the sound speeds and the Debye temperature. The hydrostatic bulk modulus is a single crystal's, in the limit of zero pressure. The minimum conductivity is Cahill's estimate of what vibrations alone would carry in the same solid fully disordered, at high temperature, and isn't the crystal's.", "An elastically stable crystal can still have unstable vibrations.", "The remaining notes are on the crystal's structure and ground state.", "The gap of a halide in r²SCAN is typically 25 to 35% too narrow, by our tests."], "caution": "Some of these results are doubtful; see the notes after them.", "values": {"bulk_modulus_GPa": 18.3, "shear_modulus_GPa": 7.9, "young_modulus_GPa": 20.7, "poisson_ratio": 0.31, "elastically_stable": true, "elastic_constants_GPa": {"C11": 36.0, "C12": 14.0, "C13": 6.7, "C33": 38.4, "C44": 3.8, "C14": -0.1}, "density_g_per_cm3": 3.52, "hydrostatic_bulk_modulus_GPa": 18.3, "bulk_modulus_bounds_GPa": [18.3, 18.4], "shear_modulus_bounds_GPa": [6.6, 9.3], "universal_anisotropy_index": 2.1, "bulk_over_shear_modulus": 2.31, "young_moduli_along_x_y_z_GPa": [30.1, 30.1, 36.6], "linear_compressibilities_along_x_y_z_per_TPa": [17.3, 17.3, 20.0], "longitudinal_sound_speed_km_per_s": 2.86, "transverse_sound_speed_km_per_s": 1.5, "mean_sound_speed_km_per_s": 1.68, "debye_temperature_K": 196, "minimum_lattice_thermal_conductivity_W_per_m_K": 0.5}, "structure": {"cell": {"a": 7.761, "c": 7.575}, "sites": [["Rb", "3a", 0, 0, 0], ["Br", "3b", 0, 0, 0.5], ["F", "18h", 0.1127, 0.8873, 0.6469]], "relaxed_in": "r²SCAN", "starting_structure": "a calculated one from the Materials Cloud three-dimensional crystals database, as copied in the data set Massive Atomic Diversity"}, "ground_state": {"method": "r²SCAN", "program": "dft", "energy_above_hull_meV_per_atom": 0, "magnetic_order": "none"}, "notes_on_the_results": {"notes": ["The crystal is so anisotropic that its polycrystal's shear modulus, and what follows from that, is only a rough guide."]}, "run_times": {"this_property": ["r²SCAN relaxation in a fixed cell for the elastic constants, 4 runs (8 atoms, 175 k-points): from 6 s (3 steps) to 10 s (5 steps) on 16 vCPUs, summing to 32 s.", "r²SCAN relaxation in a fixed cell for the elastic constants (8 atoms, 175 k-points, 1 step): 9 s on 4 vCPUs (AMD EPYC).", "Together these used 9.1 vCPU-minutes."]}}